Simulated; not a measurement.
{"formula": "AcCuSeS", "space_group": "P2_1/c", "property": "electric field gradients and quadrupole couplings", "method": {"name": "r²SCAN", "program": "dft", "known_error": "In our tests on 74 crystals, 83 quadrupole couplings of various elements lay typically 10% from the measured ones, and within 25% four times in five, though small ones can be far off."}, "notes": ["The gradients are for atoms at rest. Vzz is the tensor's principal value of largest size. A coupling is the size of eQVzz/h, for the isotope's tabulated quadrupole moment Q (Stone, IAEA, INDC(NDS)-0833, 2021).", "We haven't compared a gradient at Ac with measurement, so the known error doesn't cover it.", "The values leave out spin–orbit coupling.", "The remaining notes are on the crystal's structure and ground state.", "r²SCAN puts Cu's and Ag's filled d levels too high, so such a compound's gap is typically 0.6 to 1.1 eV too narrow, and can close."], "structure": {"cell": {"a": 6.681, "b": 7.726, "c": 7.308, "beta": 96.75}, "sites": [["Cu", "4e", 0.0676, 0.1628, 0.0441], ["Ac", "4e", 0.3274, 0.5459, 0.2088], ["Se", "4e", 0.1019, 0.6112, 0.7734], ["S", "4e", 0.3992, 0.2255, 1.0002]], "relaxed_in": "r²SCAN", "starting_structure": "a guess, made by putting other elements into another crystal's structure, and relaxing or resizing it with learned potentials"}, "values": {"sites": {"Cu": {"Vzz_1e21_V_per_m2": 2.37, "asymmetry": 0.49, "Vzz_axis": "at 85° to its shortest bond (to S)", "isotope": "63Cu", "quadrupole_coupling_size_MHz": 12.6, "highest_NQR_line_MHz": 6.56}, "Ac": {"Vzz_1e21_V_per_m2": -22.2, "asymmetry": 0.25}, "Se": {"Vzz_1e21_V_per_m2": 17.6, "asymmetry": 0.5}, "S": {"Vzz_1e21_V_per_m2": 4.67, "asymmetry": 0.59, "isotope": "33S", "quadrupole_coupling_size_MHz": 7.84, "highest_NQR_line_MHz": 4.14}}}, "ground_state": {"method": "r²SCAN", "program": "dft", "energy_above_hull_meV_per_atom": 0, "magnetic_order": "none"}, "notes_on_the_results": {"notes": ["By Löwdin's projections, Cu's d orbitals hold 9.80 electrons, and dxy + dx²−y² − (dxz + dyz)/2 − dz² is −0.02, with z along the axis of Vzz. These counts move charge from anions to cations, so they compare only between sites with like neighbours, and to about 0.03 electron. A positive imbalance makes Vzz more positive, but uneven p orbitals, which aren't counted, often outweigh it."]}, "run_times": {"this_property": ["r²SCAN single point with electric field gradients (16 atoms, 112 k-points): 20 s on 16 vCPUs (Intel Xeon).", "r²SCAN single point (16 atoms, 112 k-points): 31 s on 16 vCPUs (Intel Xeon).", "Together these used 14 vCPU-minutes."]}}